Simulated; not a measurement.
{"material": "amorphous SiO₂/largely crystalline HfO₂ with an oxide layer of 50% Hg and 50% Sn", "family": "dipole layers between amorphous silica and largely crystalline hafnia", "design": {"dopant": "Hg", "codopant": "Sn", "share": 50}, "added_cations_1e14_per_cm2": {"Hg": 3.63, "Sn": 3.63}, "method": "Learned potentials made this structure. NEP89 quenched the two films, and PET-MAD relaxed them, and then, with every mass set to 25 u, melted the middle of the stack at 5000 K, held it at 3200 K for 4.5 ps, cooled it to 1400 K in 9 ps and then to 100 K, and relaxed it. r²SCAN at 500 eV (PAW, Γ point, dipole correction) then relaxed it for up to 12 steps, towards 0.12 eV/Å. Atoms tagged 0 stayed where the potentials put them, and those tagged 2 moved as one body. The undoped stacks' and crystalline oxides' values were calculated beforehand in the DFT code, with the same PAW files. A threshold shift is the vacuum step of a blank, which is the same stack with a layer of HfO₂, less this stack's.", "check_against_measurements": "This method missed its check: for six elements, differences between mean shifts were 0.32 V off, where 0.25 was allowed and predicting no change gives 0.44. That supports a large change's direction, and not its size. The other quantities are unchecked. No measured shift was compared for Hg. No measured shift was compared for Sn.", "limits": "There is no silicon channel, gate metal or fixed charge, and the layer was put at the interface by hand. The potentials have no explicit long-range electrostatics. PET-MAD's energies favour large dipoles more than r²SCAN's do, so it probably exaggerates differences between layers. The slab's free faces can set its gap. The melt's height is fixed by an assumed volume for each oxide, which the added thickness mostly repeats.", "note": "This is one small glass. Its step scatters from glass to glass by 0.6 to 1.2 V, depending on the layer, so only the mean of many is a prediction. A state's shares are as the DFT code divides it among the atoms, and another division would give other shares.", "zero_of_the_shifts": "The blank only adds HfO₂ to HfO₂, which should shift nothing, yet its vacuum step lies 0.26 ± 0.05 V from that of the stack with no layer, for an unknown cause. So the zero of these shifts is unsure by about that much, and those from the blank were mostly more negative than the measured ones.", "threshold_shift_of_all_cells_V": {"mean": -0.387, "standard_error": 0.074, "cells": 104, "mean_from_the_stack_with_no_layer": -0.126}, "r2SCAN": {"vacuum_step_hafnia_less_silica_eV": -1.87, "slab_gap_eV": 0.823, "highest_filled_state_shares": {"O": 0.91, "Si": 0.03, "Hf": 0.0, "Hg": 0.05, "Sn": 0.0}, "lowest_empty_state_shares": {"O": 0.53, "Si": 0.0, "Hf": 0.01, "Hg": 0.44, "Sn": 0.02}, "threshold_shift_V": 0.641, "largest_force_left_eV_per_angstrom": 0.183, "dopants": {"Hg": {"effective_coordination_number": 2.09, "oxygen_bond_angstrom": 2.043, "share_of_its_oxygens_on_Si": 0.38, "share_of_its_oxygens_on_Hf": 0.38}, "Sn": {"effective_coordination_number": 4.97, "oxygen_bond_angstrom": 2.04, "share_of_its_oxygens_on_Si": 0.5, "share_of_its_oxygens_on_Hf": 0.33}}, "Si_O_Si_bridges": 42, "oxygens_on_one_Si": 12, "O_O_bonds": 0}, "structure_from_the_learned_potentials": {"cell_angstrom": [10.5, 10.5, 29.0], "elements": "O Si O O Si Si O O O O O Si O Si O Si O O Si O O O O Si Si O Si O Si O Si O O O Si Si O O Si O O O Si O Si O Si Si Si O O O Si Si O O O Si O O O O O O O Si O O O O O O O O O Hf Hf O O O O O O O O Hf O O O O O O O Hf O O O O O O Hf Hf O O O O Hf O Hf Hf O O O Hf Hf O O O O Hf O O O Hf O Hf O O O Hf Hf Hf O Hf O Hf O Hf Hf Hf Hf O O Hf O O Hg Sn Sn O O O Sn O Sn O Hg O O Hg O Hg O O", "tags": "10000011001001100010110110111100101010111001000100110000111000100000101021221112222212211222121221111221111112211112122111212222222222111122111111111111111111111111", "positions_angstrom": [[8.354, 9.421, 9.527], [5.124, 1.172, 6.124], [5.323, 3.706, 8.462], [8.865, 1.651, 5.827], [7.66, 2.62, 6.346], [10.136, 1.412, 6.797], [7.984, 1.681, 13.013], [3.75, 0.51, 10.284], [8.237, 4.099, 6.093], [4.528, 6.225, 8.468], [1.601, 8.191, 16.283], [8.641, 9.618, 7.954], [7.549, 8.554, 5.102], [2.249, 4.351, 13.913], [2.533, 3.965, 12.345], [0.167, 6.698, 8.488], [8.772, 8.165, 7.252], [3.753, 8.69, 8.929], [2.906, 9.996, 9.33], [9.89, 0.076, 7.675], [9.53, 1.625, 10.495], [5.051, 0.944, 12.608], [0.75, 8.021, 7.692], [0.007, 6.724, 11.393], [0.147, 3.267, 15.696], [2.434, 0.303, 7.988], [7.158, 8.748, 10.427], [5.896, 5.007, 16.72], [2.02, 4.357, 10.859], [3.284, 4.432, 9.864], [5.025, 7.752, 8.512], [9.002, 6.321, 5.283], [6.006, 1.862, 10.2], [10.246, 2.674, 7.826], [9.391, 1.79, 12.208], [6.013, 2.256, 8.659], [1.024, 3.295, 10.112], [3.163, 4.462, 7.064], [10.073, 2.858, 9.512], [9.19, 5.826, 11.846], [6.085, 9.884, 10.805], [3.552, 1.296, 5.744], [1.809, 5.321, 6.762], [5.481, 7.011, 18.361], [9.44, 5.14, 6.312], [1.423, 5.681, 8.315], [2.34, 0.419, 6.378], [8.674, 4.334, 11.446], [8.935, 7.883, 5.643], [7.305, 10.165, 7.229], [1.694, 9.311, 10.122], [9.72, 3.404, 12.315], [4.047, 4.688, 8.456], [1.264, 8.144, 6.143], [5.156, 1.198, 7.762], [0.493, 4.634, 6.042], [6.293, 7.74, 9.503], [5.192, 0.708, 11.03], [10.415, 0.798, 12.942], [9.471, 5.82, 7.789], [0.996, 1.225, 5.972], [10.416, 8.448, 5.239], [7.223, 4.061, 12.028], [2.024, 6.709, 5.896], [6.22, 2.295, 5.634], [6.49, 9.203, 6.181], [7.465, 2.416, 7.95], [5.609, 8.139, 7.036], [10.168, 7.229, 9.896], [2.268, 9.375, 5.855], [9.005, 4.063, 9.866], [5.518, 10.246, 5.446], [4.407, 5.051, 23.848], [7.757, 3.31, 18.336], [6.891, 10.3, 22.08], [8.366, 3.301, 23.467], [9.43, 6.837, 19.723], [5.537, 4.953, 20.033], [2.982, 4.966, 20.032], [1.642, 3.297, 22.081], [4.409, 8.549, 23.844], [6.888, 3.302, 22.085], [9.614, 3.309, 21.88], [4.41, 1.55, 23.845], [2.934, 1.656, 19.738], [5.776, 5.051, 22.375], [4.367, 10.302, 21.888], [2.674, 10.272, 18.109], [0.272, 1.341, 20.208], [1.642, 6.797, 22.084], [1.967, 1.545, 23.895], [9.661, 1.552, 23.833], [6.095, 2.67, 15.115], [0.528, 5.048, 22.366], [9.364, 7.198, 15.211], [7.221, 8.552, 23.896], [1.966, 5.045, 23.896], [8.252, 1.535, 20.088], [9.081, 3.353, 15.316], [5.515, 1.574, 20.243], [1.297, 1.367, 18.344], [0.531, 8.546, 22.364], [4.363, 6.803, 21.889], [7.951, 10.298, 18.25], [0.588, 4.716, 16.527], [5.48, 10.24, 18.3], [6.805, 1.465, 18.637], [3.619, 4.157, 14.745], [6.776, 8.605, 18.721], [0.532, 1.547, 22.363], [7.222, 1.55, 23.895], [5.514, 8.607, 20.311], [7.23, 8.609, 14.471], [9.384, 10.27, 19.775], [4.103, 3.28, 19.621], [1.967, 8.548, 23.895], [0.17, 10.17, 18.217], [6.89, 6.8, 22.085], [1.644, 10.298, 22.078], [1.512, 5.044, 18.541], [7.438, 5.638, 14.108], [5.214, 2.584, 17.958], [9.66, 5.053, 23.841], [9.27, 3.326, 19.804], [9.662, 8.549, 23.836], [8.367, 6.799, 23.468], [4.362, 3.306, 21.89], [9.614, 6.801, 21.879], [7.22, 5.05, 23.898], [3.112, 3.296, 23.474], [8.368, 10.299, 23.465], [5.779, 1.55, 22.373], [9.617, 10.301, 21.879], [3.114, 10.296, 23.471], [0.302, 8.504, 20.176], [6.832, 5.273, 18.448], [3.078, 3.774, 17.774], [4.071, 6.783, 19.752], [3.114, 6.796, 23.474], [5.78, 8.551, 22.373], [4.048, 10.339, 19.691], [8.311, 5.126, 19.983], [0.314, 5.242, 20.248], [1.551, 8.538, 18.421], [7.974, 6.933, 18.192], [0.651, 1.994, 16.552], [6.298, 10.162, 13.595], [7.516, 3.476, 14.011], [8.491, 7.367, 13.441], [1.091, 3.335, 14.383], [2.722, 6.744, 18.223], [0.414, 3.288, 18.701], [4.68, 3.535, 16.257], [0.222, 6.787, 18.111], [0.581, 6.574, 15.69], [3.006, 8.563, 19.933], [5.818, 6.685, 15.0], [7.689, 8.064, 11.746], [8.239, 8.547, 20.129], [0.877, 10.243, 11.612], [1.292, 5.787, 11.157], [3.617, 7.736, 15.703], [10.392, 7.817, 12.558], [1.753, 5.899, 14.187]]}, "structure_after_r2SCAN": {"cell_angstrom": [10.5, 10.5, 29.0], "elements": "O Si O O Si Si O O O O O Si O Si O Si O O Si O O O O Si Si O Si O Si O Si O O O Si Si O O Si O O O Si O Si O Si Si Si O O O Si Si O O O Si O O O O O O O Si O O O O O O O O O Hf Hf O O O O O O O O Hf O O O O O O O Hf O O O O O O Hf Hf O O O O Hf O Hf Hf O O O Hf Hf O O O O Hf O O O Hf O Hf O O O Hf Hf Hf O Hf O Hf O Hf Hf Hf Hf O O Hf O O Hg Sn Sn O O O Sn O Sn O Hg O O Hg O Hg O O", "tags": "10000011001001100010110110111100101010111001000100110000111000100000101021221112222212211222121221111221111112211112122111212222222222111122111111111111111111111111", "positions_angstrom": [[8.347, 9.434, 9.536], [5.124, 1.172, 6.124], [5.323, 3.706, 8.462], [8.865, 1.651, 5.827], [7.66, 2.62, 6.346], [10.136, 1.412, 6.797], [7.828, 1.595, 12.828], [3.729, 0.526, 10.255], [8.237, 4.099, 6.093], [4.528, 6.225, 8.468], [1.696, 8.055, 16.028], [8.641, 9.618, 7.954], [7.549, 8.554, 5.102], [2.162, 4.381, 13.802], [2.552, 3.963, 12.283], [0.167, 6.698, 8.488], [8.772, 8.165, 7.252], [3.753, 8.69, 8.929], [2.894, 9.987, 9.316], [9.89, 0.076, 7.675], [9.48, 1.605, 10.422], [4.936, 0.908, 12.588], [0.75, 8.021, 7.692], [0.024, 6.705, 11.349], [0.1, 3.14, 15.499], [2.434, 0.303, 7.988], [7.145, 8.778, 10.417], [5.86, 4.986, 16.365], [2.009, 4.33, 10.804], [3.281, 4.399, 9.842], [5.025, 7.752, 8.512], [9.002, 6.321, 5.283], [5.999, 1.87, 10.211], [10.246, 2.674, 7.826], [9.279, 1.729, 12.104], [6.013, 2.256, 8.659], [0.988, 3.268, 10.118], [3.163, 4.462, 7.064], [10.05, 2.85, 9.477], [9.176, 5.811, 11.793], [6.062, 9.894, 10.827], [3.552, 1.296, 5.744], [1.809, 5.321, 6.762], [5.458, 6.856, 18.084], [9.44, 5.14, 6.312], [1.423, 5.681, 8.315], [2.34, 0.419, 6.378], [8.617, 4.326, 11.379], [8.935, 7.883, 5.643], [7.305, 10.165, 7.229], [1.715, 9.289, 10.148], [9.588, 3.353, 12.284], [4.047, 4.688, 8.456], [1.264, 8.144, 6.143], [5.156, 1.198, 7.762], [0.493, 4.634, 6.042], [6.28, 7.743, 9.534], [5.157, 0.717, 10.991], [10.276, 0.758, 12.89], [9.471, 5.82, 7.789], [0.996, 1.225, 5.972], [10.416, 8.448, 5.239], [7.145, 4.12, 11.958], [2.024, 6.709, 5.896], [6.22, 2.295, 5.634], [6.49, 9.203, 6.181], [7.465, 2.416, 7.95], [5.609, 8.139, 7.036], [10.149, 7.244, 9.886], [2.268, 9.375, 5.855], [8.987, 4.061, 9.824], [5.518, 10.246, 5.446], [4.404, 4.911, 23.577], [7.894, 3.176, 18.029], [6.888, 10.16, 21.81], [8.363, 3.16, 23.196], [9.404, 6.695, 19.463], [5.542, 4.848, 19.824], [2.981, 4.826, 19.743], [1.638, 3.157, 21.811], [4.406, 8.409, 23.574], [6.885, 3.161, 21.814], [9.611, 3.169, 21.609], [4.406, 1.41, 23.574], [2.958, 1.523, 19.457], [5.773, 4.911, 22.104], [4.364, 10.162, 21.617], [2.702, 10.137, 17.842], [0.248, 1.216, 19.924], [1.638, 6.657, 21.813], [1.964, 1.405, 23.624], [9.658, 1.412, 23.563], [5.952, 2.607, 14.913], [0.525, 4.908, 22.096], [9.307, 7.45, 15.118], [7.218, 8.411, 23.625], [1.963, 4.905, 23.626], [8.243, 1.399, 19.806], [9.043, 3.199, 15.092], [5.516, 1.436, 19.952], [1.314, 1.231, 18.087], [0.528, 8.406, 22.094], [4.36, 6.662, 21.618], [7.949, 10.153, 17.982], [0.46, 4.602, 16.334], [5.482, 10.15, 18.007], [6.833, 1.351, 18.378], [3.534, 4.459, 14.692], [6.772, 8.459, 18.455], [0.528, 1.406, 22.093], [7.219, 1.409, 23.624], [5.502, 8.48, 20.013], [6.802, 8.284, 14.361], [9.379, 10.123, 19.507], [4.104, 3.151, 19.433], [1.964, 8.408, 23.624], [0.185, 10.025, 17.961], [6.887, 6.66, 21.814], [1.641, 10.158, 21.808], [1.501, 4.905, 18.27], [7.582, 5.556, 14.094], [5.397, 2.818, 17.804], [9.657, 4.912, 23.57], [9.334, 3.162, 19.547], [9.658, 8.409, 23.565], [8.364, 6.658, 23.198], [4.358, 3.166, 21.619], [9.611, 6.661, 21.609], [7.216, 4.91, 23.627], [3.109, 3.156, 23.203], [8.365, 10.159, 23.194], [5.776, 1.41, 22.102], [9.614, 10.161, 21.609], [3.111, 10.156, 23.2], [0.283, 8.347, 19.897], [6.853, 5.008, 18.277], [3.045, 3.548, 17.477], [4.076, 6.656, 19.511], [3.11, 6.656, 23.203], [5.776, 8.411, 22.102], [4.069, 10.208, 19.433], [8.293, 4.961, 19.748], [0.298, 5.131, 19.937], [1.561, 8.445, 18.194], [7.93, 6.714, 17.936], [0.566, 1.849, 16.343], [5.928, 9.94, 13.529], [7.465, 3.349, 13.85], [8.515, 7.264, 13.317], [1.156, 3.217, 14.272], [2.729, 6.596, 17.952], [0.506, 3.143, 18.49], [4.565, 3.47, 16.037], [0.203, 6.702, 17.789], [0.426, 6.528, 15.592], [3.001, 8.425, 19.67], [6.084, 6.594, 15.2], [7.663, 8.16, 11.794], [8.223, 8.394, 19.839], [0.835, 10.241, 11.59], [1.287, 5.761, 11.104], [3.668, 7.422, 15.765], [10.392, 7.788, 12.519], [1.473, 5.853, 14.02]]}, "run_times": ["melt and quench of 2 cells with the learned potential PET-MAD, 64 runs (164 atoms): 2,399 to 5,592 s each on 4 vCPUs (AMD EPYC, Intel Xeon).", "r²SCAN relaxation, 123 runs (164 atoms): 128 to 1,615 s each on 16 vCPUs (AMD EPYC, Intel Xeon).", "HSE06 single point, 4 runs (164 atoms): 412 to 1,012 s each on 16 vCPUs (AMD EPYC, Intel Xeon)."]}